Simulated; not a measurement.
{"series": "Core levels after a step on bare Ta(110): first L is adsorbed alone; and in this step it breaks at its C–H bond", "what_changes": "the ligand L", "about": "These values are gathered from the members' own records, and the series may have further members that aren't given here. A pair of members is compared in the methods that have both. The methods disagree on it if two put it in opposite orders, each by more than any stated margin, and it's otherwise too close to tell if one is within that margin. Signs are counted likewise. A percentage is null where the mean size is within the margin. Agreement between methods doesn't show that they're right.", "quantities": [{"quantity": "C 1s binding energy from the Fermi level, in eV", "methods_and_checks": ["Plane-wave PAW DFT in VASP 6.6.1, as the difference of total energies with and without a core hole, corrected on a surface for the hole's periodic images. Each functional takes the same structure, which r²SCAN+rVV10 in our DFT code relaxed, mostly from a learned potential's proposal. Each element's binding energies are tied to one measured line, so the functionals' agreement on their size shows little, and it's their changes between members that test them. The runs have a frozen core, and on our test molecules r²SCAN's 2p shifts of Al, Si, P and S were on average 6 to 7% larger than all-electron PySCF's, by up to 0.6 eV, and some metals' were off by as large a share or more. A small shift whose initial- and final-state parts nearly cancel can be off by a larger one. A member with unlike atoms of an element gives the sort that its note names. Unless the quantity names an element, that atom can be of another element from one member to the next, as the one that binds comes first. Outside metals each face has its own zero, its vacuum level, so a change of binding energy between faces includes that of their potentials, and spectra wouldn't show it as it stands. Members can differ in their site and coverage, and their own records have the known errors."], "members": [{"member": "Et", "note": "1s of C in C2H4, bonded to 2 H and C, and to 2 Ta of the surface", "r²SCAN": 284.07, "RPBE": 284.15, "PBEsol": 284.23}, {"member": "OMe", "note": "1s of C in CH2O, bonded to 2 H and O, and to 2 Ta of the surface", "r²SCAN": 285.24, "RPBE": 285.27, "PBEsol": 285.36}], "agreement": {"margin": 0.1, "all methods": {"on_each_member's_sign": {"agree": 2, "disagree": 0}, "on_each_pair's_order": {"agree": 1, "disagree": 0}}, "RPBE against r²SCAN": {"on_each_member's_sign": {"agree": 2, "disagree": 0}, "on_each_pair's_order": {"agree": 1, "disagree": 0}, "mean_difference": 0.055, "mean_absolute_difference_as_percent_of_the_mean_size": 0.0, "mean_absolute_difference_in_changes_between_members_as_percent_of_their_mean_size": 4.3}, "PBEsol against r²SCAN": {"on_each_member's_sign": {"agree": 2, "disagree": 0}, "on_each_pair's_order": {"agree": 1, "disagree": 0}, "mean_difference": 0.14, "mean_absolute_difference_as_percent_of_the_mean_size": 0.0, "mean_absolute_difference_in_changes_between_members_as_percent_of_their_mean_size": 3.4}}}, {"quantity": "shift from the substrate's own line, of a surface atom that the species has changed, in eV", "methods_and_checks": ["Plane-wave PAW DFT in VASP 6.6.1, as the difference of total energies with and without a core hole, corrected on a surface for the hole's periodic images. Each functional takes the same structure, which r²SCAN+rVV10 in our DFT code relaxed, mostly from a learned potential's proposal. Each element's binding energies are tied to one measured line, so the functionals' agreement on their size shows little, and it's their changes between members that test them. The runs have a frozen core, and on our test molecules r²SCAN's 2p shifts of Al, Si, P and S were on average 6 to 7% larger than all-electron PySCF's, by up to 0.6 eV, and some metals' were off by as large a share or more. A small shift whose initial- and final-state parts nearly cancel can be off by a larger one. A member with unlike atoms of an element gives the sort that its note names. Unless the quantity names an element, that atom can be of another element from one member to the next, as the one that binds comes first. Outside metals each face has its own zero, its vacuum level, so a change of binding energy between faces includes that of their potentials, and spectra wouldn't show it as it stands. Members can differ in their site and coverage, and their own records have the known errors."], "members": [{"member": "Et", "note": "4f7/2 of surface Ta bonded to H and 10 Ta, and to C of the species", "r²SCAN": 0.6, "RPBE": 0.56, "PBEsol": 0.55}, {"member": "OMe", "note": "4f7/2 of surface Ta bonded to 10 Ta, and to O of the species", "r²SCAN": 0.74, "RPBE": 0.68, "PBEsol": 0.68}], "agreement": {"margin": 0.1, "all methods": {"on_each_member's_sign": {"agree": 2, "disagree": 0}, "on_each_pair's_order": {"agree": 1, "disagree": 0}}, "RPBE against r²SCAN": {"on_each_member's_sign": {"agree": 2, "disagree": 0}, "on_each_pair's_order": {"agree": 1, "disagree": 0}, "mean_difference": -0.05, "mean_absolute_difference_as_percent_of_the_mean_size": 7.5, "mean_absolute_difference_in_changes_between_members_as_percent_of_their_mean_size": 14.3}, "PBEsol against r²SCAN": {"on_each_member's_sign": {"agree": 2, "disagree": 0}, "on_each_pair's_order": {"agree": 1, "disagree": 0}, "mean_difference": -0.055, "mean_absolute_difference_as_percent_of_the_mean_size": 8.2, "mean_absolute_difference_in_changes_between_members_as_percent_of_their_mean_size": 7.1}}}]}